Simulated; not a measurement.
{"formula": "W5Si3", "space_group": "I4/mcm", "property": "optical response and colour of a metal", "method": {"name": "r²SCAN", "program": "dft", "known_error": "In our tests on 21 metals, its reflectance near 633 nm missed the measured one by 4 percentage points in the median, but by 19 to 28 in copper, TiN and AuAl₂, and in an earlier test by 38 in VN."}, "notes": ["The spectrum is that of independent particles, without local fields or spin–orbit coupling. The free electrons' damping isn't calculated, but taken as 0.1 eV. The transitions between bands are smeared by 0.1 eV, and their lifetimes, which would smooth peaks and dips, are left out.", "A reflectance is a flat surface's at normal incidence, and the colour is that of its mirror reflection in daylight. They and ε are means over polarisations. The film is free-standing and has that mean ε, and the sunlight is AM1.5G. The sphere is far smaller than the wavelength, and a value for a range is a mean over photon energy. The dip is the lowest clear local minimum from 390 to 750 nm, and its place is only rough.", "The lowest plasmon is taken as the first energy at which ε₁ rises through zero with an ε₂ under 2, or under 5 if that zero is sharp. The strongest peak of energy loss can lie far higher. Over 8 eV ε₁ often grazes zero, so the plasmon can be many eV wide, and another zero could have counted. Its energy hasn't been tested against measurement."], "values": {"unscreened_plasma_energy_of_free_electrons_eV": 3.67, "least_unscreened_plasma_energy_over_polarisations_eV": 3.51, "polarisation_of_plasmon_and_onset": "none, as they are those of the mean ε", "lowest_plasmon_eV": 23.79, "interband_onset_eV": null, "reflectance_percent": {"450 nm": 51, "550 nm": 52, "633 nm": 58, "650 nm": 59}, "permittivity_at_633_nm": {"ε1": -2.0, "ε2": 23}, "dip_in_reflectance": {"wavelength_nm": 510, "reflectance_percent": 48}, "interband_ε2": {"0.5 eV": 77, "0.75 eV": 68, "1 eV": 62, "1.25 eV": 43, "1.5 eV": 34, "2 eV": 22, "3 eV": 21, "5 eV": 13}, "plasmonic_quality_−ε1/ε2_at_633_nm": 0.08, "colour_CIELAB": {"L*": 77, "a*": 4, "b*": 2, "C*": 5}, "sunlight_absorbed_by_an_opaque_piece_percent": 39, "daylight_through_a_10_nm_film_percent": 22, "width_of_hyperbolic_range_eV": 0.0, "absorption_of_a_small_sphere_in_water_um2_per_um3": {"400 to 700 nm": 12, "700 to 1350 nm": 3.8}, "mean_interband_ε2_from_800_to_2500_nm": 55}, "structure": {"cell": {"a": 9.621, "c": 4.937}, "sites": [["W", "4b", 0, 0.5, 0.25], ["W", "16k", 0.0755, 0.2236, 0], ["Si", "4a", 0, 0, 0.25], ["Si", "8h", 0.1678, 0.6678, 0]], "relaxed_in": "r²SCAN", "starting_structure": "a calculated one from the Materials Project"}, "ground_state": {"method": "r²SCAN", "program": "dft", "energy_above_hull_meV_per_atom": 20, "magnetic_order": "none"}, "notes_on_the_results": {"notes": ["The free electrons' plasma energy is 3.67 eV (3.7 across c and 3.5 along c). The mean ε₁ first rises through zero at 0.58 eV, but with an ε₂ of 78 that is too damped to count as a plasmon. The lowest zero that is sharp, or has little loss, is the plasmon at 23.79 eV.", "The mean ε₂ of the transitions between bands is already over 1 at 0.3 eV, the lowest energy that is looked at, so no onset is given. A clear window, in which it stays under 1 just above the plasmon, is looked for only where the plasmon lies under 5 eV.", "At 633 nm, by axis, ε is −3.6 + 21i across c and 1.2 + 28i along c.", "The absorption of a small sphere of it in water has no strong, clear peak between 0.5 and 5 eV, but rises to 40 μm² per μm³ by 5 eV. The sphere's plasmon needs ε₁ near −3.5 and a small ε₂.", "From 5.95 eV to 7.01 eV, ε₁ is negative for one polarisation and positive for another, and that is the widest of several such stretches. But to count as hyperbolic it has to be larger in size than ε₂ in both, and no such range is 0.05 eV wide. Within that stretch it comes nearest at 6.80 eV, where ε is −0.80 + 9.3i across c and 2.0 + 11i along c."]}, "run_times": {"this_property": ["r²SCAN single point with independent-particle optics (16 atoms, 320 k-points, 121 empty bands): 52 min on 4 vCPUs (Intel Xeon)."]}}